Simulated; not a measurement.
{"series": "Capture at the (0/-1) level of B on a cation's site, in several hosts", "what_changes": "the host", "about": "These values are gathered from the members' own records, and the series may have further members that aren't given here. A pair of members is compared in the methods that have both. The methods disagree on it if two put it in opposite orders, each by more than any stated margin, and it's otherwise too close to tell if one is within that margin. Signs are counted likewise. A percentage is null where the mean size is within the margin. Agreement between methods doesn't show that they're right.", "quantities": [{"quantity": "the level above the valence band, in eV", "methods_and_checks": ["DFT, in supercells of 120 to 224 sites, with the screened hybrid HSE06, r²SCAN with 1/ε∞ of exact exchange (DD-r²SCAN), the middle-range hybrid HISS and plain r²SCAN. Each has its own band edges and its own curves, along the line between the two charges' minima. A small v is a vacancy. HSE06's levels passed their lab check, missing 55 measured ones, mostly in Si, Ge and GaN, by 0.13 eV on average (10% of the gap), while HISS's and r²SCAN's failed it. HSE06's differences within a host missed by 0.14 eV, nearly their own mean size, its only three in oxides were about 0.4 eV too shallow, and no gate oxide or silicon nitride was checked."], "members": [{"member": "B_Ge in quartz-type GeO₂", "note": "Its own record has further notes.", "DD-r²SCAN": 3.49, "HISS": 2.81, "r²SCAN": 1.15}, {"member": "B_Hf in monoclinic HfO₂", "note": "Its own record has further notes. In B_Hf(0), B has left its site. In B_Hf(-1), B has left its site.", "DD-r²SCAN": 1.33, "HISS": 1.36, "r²SCAN": 0.21}, {"member": "B_Si in β-Si₃N₄", "HISS": 1.28, "r²SCAN": 0.34}, {"member": "B_Mg in rock-salt MgO", "note": "Its own record has further notes.", "DD-r²SCAN": 7.47, "HISS": 7.02, "r²SCAN": 5.43}, {"member": "B_Si in orthorhombic Si₂N₂O", "DD-r²SCAN": 1.99, "HISS": 1.56, "r²SCAN": 0.61}, {"member": "B_Si in hafnon, HfSiO₄", "note": "Its own record has further notes.", "r²SCAN": 0.53}, {"member": "B_Si in α-quartz SiO₂", "note": "Its own record has further notes.", "DD-r²SCAN": 3.83, "HISS": 2.62, "r²SCAN": 1.08}, {"member": "B_Be in wurtzite BeO", "note": "0 is never the stable charge.", "DD-r²SCAN": 8.11, "HISS": 7.5, "r²SCAN": 6.05}]}, {"quantity": "the mean of the two charges' relaxation energies, in eV", "methods_and_checks": ["DFT, in supercells of 120 to 224 sites, with the screened hybrid HSE06, r²SCAN with 1/ε∞ of exact exchange (DD-r²SCAN), the middle-range hybrid HISS and plain r²SCAN. Each has its own band edges and its own curves, along the line between the two charges' minima. A small v is a vacancy. These missed their lab check: 20 in HSE06, mostly in GaN, were too large by 0.17 eV on average (53% of their mean), as an offset and not a factor, though changes within a host were good to 28%."], "members": [{"member": "B_Ge in quartz-type GeO₂", "note": "Its own record has further notes.", "DD-r²SCAN": 2.0, "HISS": 1.99, "r²SCAN": 1.37}, {"member": "B_Hf in monoclinic HfO₂", "note": "Its own record has further notes. In B_Hf(0), B has left its site. In B_Hf(-1), B has left its site. HSE06's, DD-r²SCAN's and r²SCAN's rest on an extended curve.", "DD-r²SCAN": 1.39, "HISS": 1.47}, {"member": "B_Si in β-Si₃N₄", "note": "HSE06's and r²SCAN's rest on an extended curve.", "DD-r²SCAN": 1.01, "HISS": 1.08}, {"member": "B_Mg in rock-salt MgO", "note": "Its own record has further notes. HSE06's and r²SCAN's rest on an extended curve.", "DD-r²SCAN": 2.58, "HISS": 2.58, "r²SCAN": 2.13}, {"member": "B_Si in orthorhombic Si₂N₂O", "note": "r²SCAN's rests on an extended curve.", "DD-r²SCAN": 1.15, "HISS": 1.18, "r²SCAN": 0.52}, {"member": "B_Si in hafnon, HfSiO₄", "note": "Its own record has further notes. r²SCAN's rests on an extended curve.", "r²SCAN": 0.68}, {"member": "B_Si in α-quartz SiO₂", "note": "Its own record has further notes.", "DD-r²SCAN": 2.3, "HISS": 2.16, "r²SCAN": 1.5}, {"member": "B_Be in wurtzite BeO", "note": "0 is never the stable charge.", "DD-r²SCAN": 2.66, "HISS": 2.67, "r²SCAN": 2.48}]}, {"quantity": "the classical barrier to capturing an electron, in eV, where the level is in the gap and the curves give one under 2.5", "methods_and_checks": ["DFT, in supercells of 120 to 224 sites, with the screened hybrid HSE06, r²SCAN with 1/ε∞ of exact exchange (DD-r²SCAN), the middle-range hybrid HISS and plain r²SCAN. Each has its own band edges and its own curves, along the line between the two charges' minima. A small v is a vacancy. These missed their lab check: half of 16 in HSE06 were 0.12 to 2.3 eV where the measured activation energy is under 0.09, so a high one doesn't show that the real capture is slow."], "members": [{"member": "B_Ge in quartz-type GeO₂", "note": "Its own record has further notes. DD-r²SCAN's rests on an extended curve."}, {"member": "B_Hf in monoclinic HfO₂", "note": "Its own record has further notes. In B_Hf(0), B has left its site. In B_Hf(-1), B has left its site."}, {"member": "B_Si in β-Si₃N₄", "note": "HSE06's is over 2.5."}, {"member": "B_Mg in rock-salt MgO", "note": "Its own record has further notes."}, {"member": "B_Si in orthorhombic Si₂N₂O", "note": "HSE06's is over 2.5."}, {"member": "B_Si in hafnon, HfSiO₄", "note": "Its own record has further notes. HSE06's is over 2.5."}, {"member": "B_Si in α-quartz SiO₂", "note": "Its own record has further notes. HSE06's is over 2.5."}, {"member": "B_Be in wurtzite BeO", "note": "0 is never the stable charge.", "HISS": 0.06, "r²SCAN": 0.0}]}, {"quantity": "the classical barrier to capturing a hole, in eV, where the level is in the gap and the curves give one under 2.5", "methods_and_checks": ["DFT, in supercells of 120 to 224 sites, with the screened hybrid HSE06, r²SCAN with 1/ε∞ of exact exchange (DD-r²SCAN), the middle-range hybrid HISS and plain r²SCAN. Each has its own band edges and its own curves, along the line between the two charges' minima. A small v is a vacancy. These missed their lab check: half of 16 in HSE06 were 0.12 to 2.3 eV where the measured activation energy is under 0.09, so a high one doesn't show that the real capture is slow."], "members": [{"member": "B_Ge in quartz-type GeO₂", "note": "Its own record has further notes. HSE06's is not found, as the level stops moving."}, {"member": "B_Hf in monoclinic HfO₂", "note": "Its own record has further notes. In B_Hf(0), B has left its site. In B_Hf(-1), B has left its site. HSE06's, DD-r²SCAN's and r²SCAN's rest on an extended curve.", "DD-r²SCAN": 0.0, "HISS": 0.0}, {"member": "B_Si in β-Si₃N₄", "note": "HSE06's, DD-r²SCAN's, HISS's and r²SCAN's rest on an extended curve.", "HISS": 0.03, "r²SCAN": 0.03}, {"member": "B_Mg in rock-salt MgO", "note": "Its own record has further notes. HSE06's is not found, as the level stops moving."}, {"member": "B_Si in orthorhombic Si₂N₂O", "note": "HSE06's, HISS's and r²SCAN's rest on an extended curve.", "HISS": 0.08, "r²SCAN": 0.02}, {"member": "B_Si in hafnon, HfSiO₄", "note": "Its own record has further notes. r²SCAN's rests on an extended curve. In HSE06 the carrier moves to other atoms on the way to the valence band, and the curves follow it.", "r²SCAN": 0.0}, {"member": "B_Si in α-quartz SiO₂", "note": "Its own record has further notes. HSE06's is not found, as the level stops moving. DD-r²SCAN's and HISS's rest on an extended curve. In HSE06 the carrier moves to other atoms on the way to the valence band, and the curves follow it."}, {"member": "B_Be in wurtzite BeO", "note": "0 is never the stable charge. HSE06's is over 2.5."}]}]}